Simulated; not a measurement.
{"formula": "Ba2SrIn", "space_group": "P4/mmm", "property": "plasma frequency and Fermi velocity", "method": {"name": "r²SCAN", "program": "The DFT code and BoltzTraP2 26.3.1", "known_error": "In our tests on 28 metals, its plasma frequencies missed the measured ones by 13% in the median and were mostly too high, most of all in the magnets Fe and FeSn, at 1.7 and 2.6 times the measured."}, "notes": ["BoltzTraP2 interpolated the bands from 252 irreducible k-points. The sums over the Fermi surface are at 300 K, without spin–orbit coupling. The plasma frequency is Drude's, unscreened. All electrons are taken to have one mean free path λ, which isn't calculated. Correlations that make electrons heavier are left out.", "These are the figures of the magnetic order that is given, and can change much with that order."], "values": {"plasma_frequency_eV": 2.38, "rms_fermi_velocity_1e5_m_per_s": 3.99, "resistivity_times_mean_free_path_1e-16_ohm_m2": 38.4, "lowest_plasma_frequency_eV": 1.45, "highest_plasma_frequency_eV": 2.72, "resistivity_times_mean_free_path_along_best_axis_1e-16_ohm_m2": 29.4, "resistivity_times_mean_free_path_along_worst_axis_1e-16_ohm_m2": 100}, "structure": {"cell": {"a": 4.341, "c": 10.689}, "sites": [["Ba", "2g", 0, 0, 0.3163], ["Sr", "1c", 0.5, 0.5, 0], ["In", "1d", 0.5, 0.5, 0.5]], "relaxed_in": "r²SCAN", "starting_structure": "a calculated one from the Alexandria database"}, "ground_state": {"method": "r²SCAN", "program": "dft", "energy_above_hull_meV_per_atom": null, "magnetic_order": "antiferromagnetic"}, "notes_on_the_results": {"notes": ["The plasma frequency is 2.72 eV in the ab plane and 1.45 along c, with a root mean square of 2.38. On their own k-mesh, these sums have 0.68 states per eV and atom at the Fermi level.", "The resistivity times λ is 29.4 × 10⁻¹⁶ Ω m² in the ab plane and 100 along c, with a harmonic mean of 38.4.", "The remaining notes are on the crystal's structure and ground state.", "The spin density's absolute value adds up to 1.20 μB per formula unit, and the moments within atomic spheres, without their signs, to 0.08. Before it's relaxed, this state lies 8.0 meV per atom below the one without spin. Another pattern of the spins is too close in energy to rank, so the pattern is in doubt, and with it the bands near the Fermi level. DFT often gives a metal weak moments that the real one lacks, so this one's may not be real.", "The energy above the hull has no value, since the competing phases weren't searched for spins that no one atom holds, which could lower them too. The crystal's state without spin lies at least 57 meV per atom above the hull, by our list of measured and predicted phases in the same method, and perhaps much more."]}, "run_times": {"this_property": ["r²SCAN single point with band energies, 5 runs (4 atoms, 1,024 k-points, spin-polarised): from 1.9 min (bands at 50 k-points) to 7.6 min (bands at 320 k-points) on 4 vCPUs (Intel Xeon), summing to 20 min.", "BoltzTraP2, band interpolation and Boltzmann transport, 3 runs (4 atoms, 8 bands): from 4 s (50 irreducible k-points) to 8 s (252 irreducible k-points) on 4 vCPUs, summing to 17 s.", "Together these used 82 vCPU-minutes."]}}